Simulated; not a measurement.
{"film": "amorphous In–Ga–Zn oxide (In:Ga:Zn = 3:1:1)", "defect": "one F in place of an O", "series": "F atoms in place of O in amorphous In–Ga–Zn oxide (In:Ga:Zn = 3:1:1), from site to site", "method": "Plane-wave PAW DFT in our DFT code, at the one k-point (¼, ¼, ¼) and at the film's own fixed lattice. r²SCAN found the structures, with the middle of a smooth cutoff at 330 eV in the searches and then at 540 eV. HSE06, DD-PBE0 and HISS are single points at those structures, at 510 eV. DD-PBE0 has 1/ε∞ = 0.26 of exact exchange, by the film's calculated ε∞, and HISS is a double range-separated hybrid. An even number of electrons was relaxed without spin, and then tested for a lower magnetic state in r²SCAN, but not in the hybrids. \"HSE06, relaxed\" is no single point, but has each structure converged again in HSE06. At each charge DFT relaxed starting structures about the site. Where a first round of those gave a form of the wanted sort, with an even number of electrons, a learned potential proposed more. The lowest form of that sort was taken, which needn't be the lowest in the cell. Where hops were searched, it then settled, step by step, into any lower minimum that it reaches with its charge kept, either over less than 0.2 eV or, if that minimum is no hop away, by a way no higher than its lowest hop. The film wasn't annealed about it. At +1 it's the ion F⁻ at the chosen O's site, or within 2.5 Å of it. At −1, r²SCAN searched for a form that traps two further electrons on metals, of which one lies within 4.2 Å of that site or of the ion. Where there is none, or the level (+1/−1) lies over the conduction edge, it's a shallow donor as far as this search shows, and any such trap is at most metastable. Its starts had the ion at or beside its site, so that form and level are for an ion that has had no time to diffuse away. Parting into a neutral vacancy and a distant ion is often lower, and is estimated apart, where both were calculated. That adds the vacancy's formation energy to that of the added ion that is its cell's lowest in r²SCAN, with no interaction or barrier. Charge 0 wasn't searched, since all three traps of one electron that we tested gave it to the band in a larger cell. A formation energy has the Fermi level at the same method's conduction edge, counts F from ½F₂ and O from ½O₂ at rest, and has Kumagai and Oba's correction for a charge's images. A level (q/q′) is the Fermi level at which those charges' lowest forms tie. Unless they say otherwise, levels are counted from the same method's conduction edge in the perfect cell, with its atoms at rest, so a positive one is in the band. The valence edge is that cell's highest filled level, and a level under it means that the holes would rather be in the band. Two charges' forms may lie at different places, and what is calculated from both then includes the energy of that move. The edges are from a 2×2×2 mesh through Γ. Electrons that spread over more than a quarter of the atoms are the band's, and give no value. Atoms' charges and spins, lengths and harmonic wavenumbers are r²SCAN's, the last with all but the defect's own atoms held. A free energy adds the ideal gases, those atoms' modes and an O₂'s spin states, less the chosen O's three modes for each O of the film that those atoms include or replace, and no other change in the film's vibrations or edges. To see whether the glass itself had relaxed, each of r²SCAN's forms was undone and relaxed, which can miss a gain. A form one hop away wasn't, and may include one. It's the end of a hop that was recorded, and others may end lower. In, Ga and Zn count as bonded to O, F or N within 2.65, 2.35 and 2.5 Å, and to Cl within 0.35 more. Two anions are bonded within 2.1 Å, or 2.3 with Cl. A metal's count of O leaves out an added O₂. Its bond to O is broken or made if it passes that length by 0.15 Å on both sides. Coordinates are in Å from the middle of the defect's anions, or from the O that has most of a lone hole, as are a form's distances to the chosen site and to other forms. The film's change leaves out any atom that is added or taken out, with its bonds.", "film's_making": "The film is modelled by 8 cubic, periodic and stoichiometric cells of 168 atoms, with no surface and no hydrogen of their own. A learned potential cooled each from a melt, at 10 K/ps from 1,900 to 700 K, at no pressure. r²SCAN relaxed the cells to zero pressure, though a cube keeps a shear stress of about 1 GPa, and aged them: it put a vacancy (neutral, and +2) or a proton at each O, or a hydride beside each metal atom, relaxed, undid that and relaxed again, and kept any form that was over 0.04 eV lower with no O–O or metal–metal bond. A wider search can still find lower ones. A sputtered or ALD film isn't made so, and its structure may differ.", "known_errors": "At 30 sites of ten such defects in three compositions, r²SCAN's search was repeated with up to twice the starts and other random shakes. Of their 55 forms, 51 kept their energy within 0.05 eV. The other four differed by 0.3 to 0.5 eV (20 to 35% of r²SCAN's mean gap), two each way, so a search can miss a lower form. The two that fell were among the five traps beside F or Cl, so the level (+1/−1) may well be too high, there by 0.15 eV. In cells four times as large, relaxed again in r²SCAN at the lower cutoff and with no new search, 55 formation energies moved by 0.13 eV, and 39 levels by 0.12 (root mean squares; both about 9% of that gap). Those of charged added O, of two holes and of two trapped electrons moved by up to 0.5. At the same structures, 16 r²SCAN levels differed in VASP by 0.04 eV, and 47 formation energies by 0.08 (root mean squares; 3 and 6% of that gap). From each method's conduction edge, 27 two-electron levels of added O, and of N, F or Cl in an O's place, lay on average 0.60 eV higher in r²SCAN than in the RPA with G₀W₀'s edge, and 0.42 higher in HSE06 (20 and 14% of G₀W₀'s gap). DD-PBE0's and HISS's differed from the RPA's by 2 and 4% of it (root mean squares).", "lab_check": "No energy or level of this defect in an amorphous film was compared with a measurement, so those and their trends with composition are unchecked. In crystals, the enthalpies of making ZnF₂ and GaF₃ from their metals' oxides and F₂, with O₂ given off, were compared with measured ones, at 298 K and with r²SCAN's harmonic modes. HSE06's were 2.5% off (0.05 eV for each F; a root mean square), within our bar of 0.2 eV, r²SCAN's and DD-PBE0's 3%, and HISS's 6%. In crystalline In₂O₃ and ZnO, r²SCAN's search found no form that traps further electrons. That agrees with measured films of In₂O₃ and (Mg,Zn)O, in which F is a shallow donor, though most of their F gives no carrier. HSE06's gap of amorphous InGaZnO₄ is 21% under measured ones, and DD-PBE0's and HISS's are 8 to 9% over.", "cell": {"atoms": "In42 Ga14 Zn14 O98", "side_Å": 12.91, "film's_density_g/cm³": 6.27}, "site": "cell 7, site 151 (In4), an O that was chosen at random, apart from its cell's others", "that_O_in_the_perfect_film": {"its_metals_(and_how_many_O_each_has)": "In at 2.12 Å (5 O), In at 2.24 Å (5 O), In at 2.34 Å (6 O), In at 2.37 Å (6 O)", "Bader_charge_e": -1.31, "electron's_potential_energy_over_the_mean_at_O_eV": 0.04, "atoms_within_3.5_Å_of_it_xyz": "O 0.00 0.00 0.00; In 1.17 0.10 -1.76; In -0.09 -2.09 0.78; In -0.81 1.87 1.15; In -2.16 -0.16 -0.95; In 2.37 0.11 1.36; O -1.94 -1.96 -0.05; O -0.84 0.76 -2.55; O 1.13 1.73 2.00; O -2.62 1.09 0.61; O 1.51 -1.60 1.93; O 2.90 -0.76 -0.63; O 0.32 3.06 -0.29"}, "cell's_gap_eV": {"r²SCAN": 1.14, "HSE06": 2.19, "DD-PBE0": 2.97, "HISS": 3.07, "HSE06, relaxed": 2.24}, "calculated_static_permittivity_in_the_correction": 13.9, "charges": [{"charge": "+1", "starting_structures": "26, of which 1 went to another place or bonding", "it_is": "a fluoride ion", "its_anions": [{"atom": "F", "its_metals_(and_how_many_O_each_has)": "In at 2.25 Å (4 O), In at 2.26 Å (4 O), In at 2.29 Å (5 O), In at 2.50 Å (5 O)", "Bader_charge_e": -0.81}], "from_the_chosen_site_Å": 0.29, "film's_change": {"furthest_move": "O by 0.91 Å", "move_over_0.5_Å": "4 O and 1 In", "bonds_broken": "3 In–O, 2 Ga–O and 1 Zn–O", "bonds_made": "4 In–O and 1 Zn–O"}, "atoms_within_3.5_Å_xyz": "F 0.00 0.00 0.00; In -2.00 -0.39 -0.96; In 1.26 -0.23 -1.87; In -0.79 1.66 1.37; In 0.38 -2.34 0.79; O -1.41 -2.17 -0.18; O 2.19 -1.35 -0.39; O 1.23 1.33 1.97; O -0.74 0.44 -2.54; O -2.51 0.66 0.72; O 0.30 2.75 -0.23; In 2.80 -0.29 1.50; O 1.55 -1.68 2.28; Zn -0.26 2.57 -2.10", "its_own_atoms'_wavenumbers_cm⁻¹": [340, 335, 241], "formation_energy_eV": {"r²SCAN": -1.59, "HSE06": -1.49, "DD-PBE0": -1.17, "HISS": -1.27, "HSE06, relaxed": -1.45}, "of_which_the_images'_correction_in_r²SCAN_eV": 0.07, "to_add_for_a_free_energy_eV": {"against": "1 bar of F₂ and 0.2 bar of O₂", "100 °C": -0.04}}, {"charge": "−1", "starting_structures": "44, of which 33 shared their charge with a band, or had no bond to hold it", "it_is": "a fluoride ion, with two electrons trapped near it", "its_anions": [{"atom": "F", "its_metals_(and_how_many_O_each_has)": "In at 2.22 Å (5 O), In at 2.25 Å (6 O), In at 2.29 Å (5 O)", "Bader_charge_e": -0.81}], "trapped_electrons": {"of_the_highest_filled_level": "In with 4 O has 23% (and gains 0.74 e), In with 4 O has 7% (and gains 0.21 e)", "closest_of_those_metals": "In–In at 3.34 Å, against 3.59 in the perfect film"}, "from_the_chosen_site_Å": 3.61, "film's_change": {"furthest_move": "In by 0.93 Å", "move_over_0.5_Å": "1 In", "bonds_broken": "1 In–O", "bonds_made": "1 In–O and 1 Ga–O"}, "atoms_within_3.5_Å_xyz": "F 0.00 0.00 0.00; In -0.19 1.61 -1.52; In 1.54 -1.37 -0.91; In -0.66 1.36 1.72; O 0.15 -2.52 0.26; O -2.05 1.60 0.10; O 0.89 0.09 -2.45; O 0.75 2.49 0.31; Ga -1.59 -2.25 -0.10; O -0.27 -0.27 2.88; O -2.30 -1.30 1.31; O 3.00 0.00 -0.14; O -1.97 -1.78 -1.85; Zn -0.67 -1.12 -3.10; In 2.73 1.65 1.22; O -1.90 0.71 -2.79; Ga -3.35 0.39 0.87", "its_own_atoms'_wavenumbers_cm⁻¹": [383, 327, 182], "trapped_electrons'_Kohn–Sham_level_from_the_conduction_edge_eV": {"r²SCAN": 0.09, "HSE06": -0.3, "DD-PBE0": -0.99, "HISS": -0.66, "HSE06, relaxed": -0.48}, "formation_energy_eV": {"r²SCAN": 0.76, "HSE06": 0.74, "DD-PBE0": 0.43, "HISS": 0.7, "HSE06, relaxed": 0.69}, "of_which_the_images'_correction_in_r²SCAN_eV": 0.08, "to_add_for_a_free_energy_eV": {"against": "1 bar of F₂ and 0.2 bar of O₂", "100 °C": -0.05}}], "between_the_charges'_forms_in_r²SCAN_Å": {"+1 and −1": 3.6}, "levels_from_the_conduction_edge_eV": {"(+1/−1)": {"r²SCAN": 1.18, "HSE06": 1.11, "DD-PBE0": 0.8, "HISS": 0.98, "HSE06, relaxed": 1.07}}, "stablest_of_these_charges_at_the_conduction_edge,_before_any_hop": {"r²SCAN": "+1", "HSE06": "+1", "DD-PBE0": "+1", "HISS": "+1", "HSE06, relaxed": "+1"}, "those_methods_agree_on_it": true, "formation_energy_of_this_site's_bare_vacancy,_before_any_settling_elsewhere,_by_charge_eV": {"+2": {"r²SCAN": 2.28, "HSE06": 2.27, "DD-PBE0": 2.96, "HISS": 3.17}, "0": {"r²SCAN": 3.51, "HSE06": 3.22, "DD-PBE0": 3.27, "HISS": 3.69, "HSE06, relaxed": 3.2}}, "energy_of_filling_it_from_½F₂,_with_electrons_at_the_conduction_edge_eV": {"from charge 0 to +1": {"r²SCAN": -5.1, "HSE06": -4.71, "DD-PBE0": -4.44, "HISS": -4.96, "HSE06, relaxed": -4.65}, "from charge +2 to +1": {"r²SCAN": -3.87, "HSE06": -3.75, "DD-PBE0": -4.12, "HISS": -4.45}}, "if_it_parts_into_that_vacancy_and_a_distant_ion": {"added_ions_compared_in_this_cell": 2, "formation_energy_of_the_lowest_at_−1_eV": {"r²SCAN": -2.91, "HSE06": -2.92, "DD-PBE0": -3.29, "HISS": -3.66, "HSE06, relaxed": -2.93}, "its_sum_with_the_neutral_vacancy's_eV": {"r²SCAN": 0.6, "HSE06": 0.3, "DD-PBE0": -0.02, "HISS": 0.03, "HSE06, relaxed": 0.27}, "that_sum_over_the_searched_form_at_−1_eV": {"r²SCAN": -0.16, "HSE06": -0.43, "DD-PBE0": -0.45, "HISS": -0.67, "HSE06, relaxed": -0.42}, "level_(+1/−1)_with_that_sum,_from_the_conduction_edge_eV": {"r²SCAN": 1.1, "HSE06": 0.89, "DD-PBE0": 0.57, "HISS": 0.65, "HSE06, relaxed": 0.86}, "note": "The bare vacancy is shallow in r²SCAN, so the band may take its electrons."}, "notes": ["At charge +1, this is the form into which it settled while its hops were searched, 0.06 eV under the first search's lowest in r²SCAN. ", "At charge −1 the ion lies 3.6 Å from its site, so that form may be better seen as an added ion near a neutral vacancy.", "At charge +1, the film doesn't go back once the defect is undone, but in r²SCAN stays 0.06 eV over where it began.", "At charge −1, in r²SCAN, the highest filled level lies over the conduction edge or within 0.3 eV of it, so in a larger cell the band may take its electrons.", "In r²SCAN, HSE06, DD-PBE0, HISS and relaxed HSE06 it's a shallow donor here, unless the ion can leave its site behind, and this form at −1 is at most metastable."], "note_on_the_runs": "A run of rough relaxations has up to four, with the time of all and the steps of the longest.", "run_times": ["rough r²SCAN relaxations of a search, in our DFT code, 36 runs (168 atoms): 79 to 2,670 s each on 4 vCPUs (AMD EPYC, Intel Xeon).", "relaxations with a learned potential, and not DFT (168 atoms): 7 s on one shared H100.", "r²SCAN relaxation and single point, in our DFT code, 4 runs (168 atoms): 246 to 753 s each on 8 vCPUs (AMD EPYC, Intel Xeon).", "single points in HSE06, DD-PBE0, HISS, with the search for lower states, in our DFT code, 3 runs (168 atoms): 49 to 64 s each on one H100.", "HSE06 relaxation and single point, in our DFT code, 3 runs (168 atoms): 31 to 41 s each on one H100.", "r²SCAN force constants by finite differences, in our DFT code, 4 runs (168 atoms): 206 to 663 s each on 8 vCPUs (AMD EPYC, Intel Xeon).", "the molecule F₂ in each method, with its modes, in our DFT code (2 atoms): 148 s on 8 vCPUs (AMD EPYC).", "the molecule O₂ in each method, in our DFT code (2 atoms): 46 s on one H200.", "rough r²SCAN relaxations of a search, in our DFT code (168 atoms): 50 s on 8 vCPUs (AMD EPYC).", "r²SCAN relaxation and single point, in our DFT code (168 atoms): 13 s on one H200.", "single points in HSE06, DD-PBE0, HISS, with the search for lower states, in our DFT code (168 atoms): 40 s on one H200.", "HSE06 relaxation and single point, in our DFT code (168 atoms): 31 s on one H200.", "single points in r²SCAN, HSE06, DD-PBE0, HISS, with the search for lower states, in our DFT code (168 atoms): 127 s on one H200.", "single points in HSE06, with the search for lower states, in our DFT code (168 atoms): 43 s on one H200."]}